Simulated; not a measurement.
{"formula": "Ba2NdSbO6", "space_group": "R-3", "property": "dielectric response", "method": {"name": "r²SCAN perturbation theory, at 0 K", "program": "our DFT code", "known_error": "In our tests against measurements, in r²SCAN, electronic permittivities of main-group and closed-shell compounds were typically 4% too high (65 crystals), and static ones from 20 to 40 were 16% off (20, mostly measured at room temperature); in oxides with 4f in the core, three electronic ones were within 7% and four static ones under 30 were 1 to 22% off."}, "notes": ["The indices and the reflectance, at normal incidence, hold well below the gap and above the vibrations, and the polarisability is by Clausius and Mossotti's relation. A single permittivity is a mean over directions, and the single index and the reflectance follow from the mean electronic permittivity. The principal indices are listed lowest first, and the birefringence is their spread.", "Tensors have x along a and y in the plane of a and b, and a Born tensor is that of the atom at its site's listed position, with a row for each direction of the field.", "The listed frequencies are harmonic, at Γ and transverse, with each degenerate set given once. Stability away from Γ wasn't calculated.", "The values leave out spin–orbit coupling.", "The remaining notes are on the crystal's structure and ground state.", "Nd is calculated as trivalent, with its 4f electrons held in the core, so their moment and levels are left out. Its PAW file is pslibrary's, regenerated with an added f projector that was set by agreement with VASP.", "The gap in r²SCAN is usually too narrow, but the 4f levels that are left out, above all Pr's and Tb's, can really lie inside a wide gap, and make the real one narrower still.", "The ground state's values with spin–orbit coupling are our DFT code's without it, plus the changes that VASP finds in r²SCAN, since our DFT code can't add it with our PAW files that hold 4f electrons in the core."], "caution": "Some of these results are doubtful; see the notes after them.", "values": {"static_permittivity": 22.2, "electronic_permittivity": 4.02, "ionic_permittivity": 18.2, "refractive_index": 2.0, "principal_refractive_indices": [1.994, 2.01, 2.01], "birefringence": 0.016, "reflectance_below_the_gap": 0.112, "electronic_polarisability_Å3_per_formula_unit": 18.9, "static_permittivity_tensor": [[20.6, 0, 0], [0, 20.6, 0], [0, 0, 25.5]], "electronic_permittivity_tensor": [[4.04, 0, 0], [0, 4.04, 0], [0, 0, 3.97]], "born_charges_e": [{"site": "Ba", "mean": 2.69, "tensor": [[2.73, 0, 0], [0, 2.73, 0], [0, 0, 2.61]]}, {"site": "Nd", "mean": 4.38, "tensor": [[4.44, -0.14, 0], [0.14, 4.44, 0], [0, 0, 4.28]]}, {"site": "Sb", "mean": 5.02, "tensor": [[5.01, 0.1, 0], [-0.1, 5.01, 0], [0, 0, 5.04]]}, {"site": "O", "mean": -2.46, "tensor": [[-2.69, -0.41, 0.59], [-0.42, -2.28, 0.38], [0.61, 0.35, -2.42]]}], "infrared_active_frequencies_cm-1": [94, 111, 182, 187, 225, 261, 318, 325, 593, 598], "permittivity_that_each_adds": [4.31, 4.77, 1.73, 3.74, 0.1, 0.06, 0.75, 1.77, 0.33, 0.63], "other_optical_frequencies_cm-1": [28, 90, 106, 138, 357, 369, 567, 741], "highest_polar_longitudinal_frequency_cm-1": 697}, "structure": {"cell": {"a": 6.087, "c": 14.798}, "sites": [["Ba", "6c", 0, 0, 0.251], ["Nd", "3a", 0, 0, 0], ["Sb", "3b", 0, 0, 0.5], ["O", "18f", 0.0273, 0.4727, 0.2443]], "relaxed_in": "r²SCAN", "starting_structure": "a calculated one from the Materials Project"}, "ground_state": {"method": "r²SCAN", "program": "our DFT code", "energy_above_hull_meV_per_atom": 0, "magnetic_order_without_4f_moments": "none"}, "notes_on_the_results": {"notes": ["Of the 18.2 that the ions add to the mean permittivity, 4.77 comes from the vibration at 111 cm⁻¹ (kinetic energy 56% Ba, 17% O, 15% Sb and 12% Nd), 4.31 from that at 94 cm⁻¹ (55% Ba, 22% O and 14% Sb) and 3.74 from that at 187 cm⁻¹ (60% Nd and 30% O). The polar vibrations' mean frequency, weighted by what each adds and taken over inverse squares, is 131 cm⁻¹.", "The lowest optical vibration's kinetic energy is 94% O, and the highest one's 100% O.", "The lowest vibration at Γ, at 28 cm⁻¹, is too near zero to tell whether the crystal would distort.", "The structure's symmetry forbids piezoelectricity."]}, "run_times": {"this_property": ["Our DFT code, r²SCAN DFPT Γ-point phonons, permittivity and Born charges with their ground state (10 atoms, 4×4×4 k-mesh, 4×4×4 k-mesh for the field's response in a reduced basis, 8×8×8 k-mesh for the sum of the electric susceptibility): 2.8 min on 16 vCPUs (AMD EPYC)."]}}